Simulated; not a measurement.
{"formula": "Te7O6F30", "space_group": "P-1", "property": "Bader charges", "method": {"name": "r²SCAN+rVV10, with Bader's analysis of the density", "program": "our DFT code", "known_error": "In our tests on over 100 crystals, our DFT code's and VASP's mean charges of an element differed by 0.01 e in the median, and by about 0.3 e at most, in perchlorates, where our DFT code's match a calculation with all the electrons."}, "notes": ["Sites are numbered by element in the order of the structure's list, and are given only where an element's atoms differ by 0.05 e or more.", "A Bader charge is not an oxidation state: in a salt it's usually smaller, and in an alloy it also counts how the atoms share the space.", "Our own script averages the atoms' charges, and gives any maximum of the density on a bond between two like atoms of a non-metal or metalloid to those atoms.", "The values leave out spin–orbit coupling.", "The remaining notes are on the crystal's structure and ground state.", "In a crystal of molecules, the gap in r²SCAN+rVV10 was typically 35 to 45% narrower than by G₀W₀ in our tests."], "structure": {"cell": {"a": 8.507, "b": 8.746, "c": 8.763, "alpha": 114.68, "beta": 99.55, "gamma": 99.38}, "sites": [["Te", "1a", 0, 0, 0], ["Te", "2i", 0.2416, 0.7521, 0.756], ["Te", "2i", 0.2447, 0.079, 0.4072], ["Te", "2i", 0.2501, 0.407, 0.0846], ["O", "2i", 0.0534, 0.2284, 0.0149], ["O", "2i", 0.1241, 0.9263, 0.8305], ["O", "2i", 0.1964, 0.0595, 0.1786], ["F", "2i", 0.0531, 0.5762, 0.6836], ["F", "2i", 0.0543, 0.9118, 0.3542], ["F", "2i", 0.1294, 0.5688, 0.1479], ["F", "2i", 0.1367, 0.2515, 0.4844], ["F", "2i", 0.1981, 0.7444, 0.5402], ["F", "2i", 0.2079, 0.39, 0.8648], ["F", "2i", 0.2882, 0.7564, 0.9707], ["F", "2i", 0.2962, 0.4321, 0.3078], ["F", "2i", 0.2974, 0.1004, 0.6283], ["F", "2i", 0.3567, 0.5866, 0.68], ["F", "2i", 0.3567, 0.9094, 0.3383], ["F", "2i", 0.3744, 0.248, 0.0213], ["F", "2i", 0.4322, 0.9232, 0.823], ["F", "2i", 0.4367, 0.5826, 0.1505], ["F", "2i", 0.4365, 0.2444, 0.4628]], "relaxed_in": "r²SCAN+rVV10", "starting_structure": "a calculated one from the Materials Project"}, "values": {"mean_charges_e": {"Te": 3.78, "O": -1.18, "F": -0.65}, "charges_of_unlike_sites_e": {"Te1": 3.56, "Te2": 3.82, "Te3": 3.82, "Te4": 3.82}, "mean_basin_volumes_Å3": {"Te": 7.7, "O": 13.2, "F": 14.3}}, "ground_state": {"method": "r²SCAN+rVV10", "program": "our DFT code", "energy_above_hull_meV_per_atom": 2, "magnetic_order": "none"}, "run_times": {"this_property": ["Our DFT code, r²SCAN+rVV10 single point with Bader charges (43 atoms, 96 k-points): 80 s on 16 vCPUs (Intel Xeon)."]}}